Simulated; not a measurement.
{"formula": "SmPtAl", "space_group": "Pnma", "property": "orbital make-up of the electronic states", "method": {"name": "r²SCAN, with Löwdin's projections of the states", "program": "our DFT code", "known_error": "In our tests on 61 crystals, our DFT code and VASP agreed within 0.05 eV on a centre and 1 point on a share nine times in ten, but another choice of orbitals often changes a share by 10 to 60% of itself, and typically moves a centre by 0.1 eV, or by 0.3 for an early metal's d and 0.7 for a metal's p."}, "notes": ["Our DFT code projects the states on free atoms' orbitals, made orthogonal by Löwdin's method, and our own script averages over energy, so counts and shares are approximate.", "A shell's centre is the mean energy of the middle 80% of its filled states, over all its element's atoms, and its marks are the means around their 10% and 90% points. Its count includes its share of the bonds, so a formally empty shell has one too.", "Energies are from the Fermi level, and states are counted down to −12 eV, or −17 for Sm 5d and Al 3p. A shell may have gaps between its marks, so its centre is a mean and needn't be a level. Weight in a distant band can pull a mark far out, and the centre too.", "Densities of states are of both spins, and are converged to about 5%, except beside narrow peaks and in dips. Those at the Fermi level are averaged over about 0.1 eV, so beside a steep edge they take in its tail.", "The rest of the states lies in shells that aren't named, such as most elements' outer s, or in no orbital, as between the atoms. Most metals' empty p shells aren't projected on, so their neighbours' counts and shares take in part of that weight.", "The d shell of Sm is wide enough to take in part of the neighbours' states, so its weight in the filled states and at the Fermi level can be too high.", "These states are calculated without spin–orbit coupling, which would split Pt 5d.", "The remaining notes are on the crystal's structure and ground state.", "Sm is calculated as trivalent, with its 4f electrons held in the core, so their moment and levels are left out. Its PAW file is pslibrary's, regenerated with an added f projector that was set by agreement with VASP.", "The ground state's values with spin–orbit coupling are our DFT code's without it, plus the changes that VASP finds in r²SCAN, since our DFT code can't add it with our PAW files that hold 4f electrons in the core."], "structure": {"cell": {"a": 7.051, "b": 4.463, "c": 7.755}, "sites": [["Sm", "4c", 0.0306, 0.25, 0.1809], ["Pt", "4c", 0.2793, 0.25, 0.8854], ["Al", "4c", 0.1432, 0.25, 0.5657]], "relaxed_in": "r²SCAN", "starting_structure": "a calculated one from the Materials Project"}, "values": {"filled_shells": {"Sm 5d": {"electrons_per_atom": 2.2, "centre_eV": -2.78, "lower_mark_eV": -5.9, "upper_mark_eV": -0.5}, "Pt 5d": {"electrons_per_atom": 9.0, "centre_eV": -3.92, "lower_mark_eV": -5.0, "upper_mark_eV": -2.8}, "Al 3p": {"electrons_per_atom": 2.2, "centre_eV": -3.02, "lower_mark_eV": -6.0, "upper_mark_eV": -0.5}}, "states_at_the_fermi_level_per_eV_per_atom": 0.56, "mean_states_per_eV_per_atom_in_ranges_from_the_fermi_level": {"−1.5 to 0 eV": 0.48, "−0.3 to 0 eV": 0.37, "0 to 0.3 eV": 0.6, "0 to 1.5 eV": 0.58}, "shares_at_the_fermi_level_percent": {"Sm 5d": 45, "Al 3p": 29, "Pt 5d": 10, "the rest": 16}, "states_at_the_fermi_level_per_eV_per_atom_of_its_element": {"Sm 5d": 0.75, "Pt 5d": 0.17, "Al 3p": 0.49}}, "ground_state": {"method": "r²SCAN", "program": "our DFT code", "energy_above_hull_meV_per_atom": 0, "magnetic_order_without_4f_moments": "none"}, "notes_on_the_results": {"notes": ["Within 1.5 eV of the Fermi level the density of states, per eV and atom and averaged over about 0.1 eV, is highest (1.07) at the upper end of that range. Within 1.5 eV of the Fermi level it is lowest (0.25) at the lower end of that range."]}, "run_times": {"this_property": ["Our DFT code, r²SCAN single point with density of states (12 atoms, 200 k-points, 1,350-point k-mesh for the density of states): 33 s on 16 vCPUs (AMD EPYC)."]}}